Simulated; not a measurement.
{"formula": "NaClO2·3H2O", "space_group": "P-1", "property": "spin–orbit splittings at the band edges", "method": {"name": "r²SCAN with spin–orbit coupling", "program": "dft", "known_error": "In our tests on 11 semiconductors with no atom heavier than tellurium, r²SCAN's split-off energies were typically 5% under the measured ones (in Carrier and Wei, arXiv:cond-mat/0403409), while its gaps are usually too narrow, and its spin splittings have had only one test against measurement (Sakano et al., arXiv:1205.3005)."}, "notes": ["The bands, and so the gap, were made self-consistent with spin–orbit coupling, with no atom moved.", "The crystal has an inversion, which with time reversal keeps every level twofold, so no band's spins are split.", "Coordinates of k are in the reciprocal axes of the conventional cell.", "The remaining notes are on the crystal's structure and ground state.", "The gap in r²SCAN+rVV10 is typically 20 to 30% too narrow, by our tests."], "structure": {"cell": {"a": 5.301, "b": 6.348, "c": 8.625, "alpha": 72.03, "beta": 86.16, "gamma": 69.78}, "sites": [["Na", "2i", 0.2326, 0.0459, 0.1014], ["H", "2i", 0.0968, 0.9391, 0.6461], ["H", "2i", 0.124, 0.8143, 0.4342], ["H", "2i", 0.2005, 0.1832, 0.7591], ["H", "2i", 0.2392, 0.5952, 0.0684], ["H", "2i", 0.3125, 0.3778, 0.7615], ["H", "2i", 0.3601, 0.7253, 0.9153], ["Cl", "2i", 0.3904, 0.3264, 0.3766], ["O", "2i", 0.0114, 0.9111, 0.3352], ["O", "2i", 0.2153, 0.7517, 0.99], ["O", "2i", 0.3153, 0.663, 0.6243], ["O", "2i", 0.3211, 0.2172, 0.8217], ["O", "2i", 0.3219, 0.3168, 0.2053]], "relaxed_in": "r²SCAN+rVV10", "starting_structure": "a measured one from the Crystallography Open Database"}, "values": {"r²SCAN_gap_without_the_coupling_eV": 3.53, "r²SCAN_gap_with_the_coupling_eV": 3.53, "valence_top_at": "zone-boundary point k = (0, 0.5, 0)", "conduction_bottom_at": "zone-boundary point k = (0.5, 0, −0.5)", "valence_spin_splitting_meV": 0, "valence_spin_splitting_coefficient_α_eV_Å": 0, "conduction_spin_splitting_meV": 0, "conduction_spin_splitting_coefficient_α_eV_Å": 0}, "ground_state": {"method": "r²SCAN+rVV10", "program": "dft", "energy_above_hull_meV_per_atom": 97, "magnetic_order": "none"}, "notes_on_the_results": {"notes": ["Without the coupling, neither edge is a threefold level that lies clear of the other bands, so no split-off energy is given.", "The remaining notes are on the crystal's structure and ground state.", "Its volume ends 8% smaller than in the measured structure from which it began. The calculation leaves out thermal and zero-point expansion."]}, "run_times": {"this_property": ["r²SCAN single point, 2 runs (26 atoms): 6 s (48 k-points) and 10 s (168 k-points) on 16 vCPUs (AMD EPYC).", "r²SCAN single point with band energies, 3 runs (26 atoms, 48 k-points): from 6 s (bands at 15 k-points) to 13 s (bands at 155 k-points) on 16 vCPUs (AMD EPYC), summing to 26 s.", "r²SCAN+SOC single point with band energies (26 atoms, 48 k-points, with a search for the band edges over many further k-points): 14 s on 16 vCPUs (AMD EPYC).", "Together these used 15 vCPU-minutes."]}}